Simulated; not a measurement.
{"formula": "Cs2Mg2W3O12", "space_group": "P2_13", "property": "relaxed structure and formation energy", "method": {"name": "r²SCAN", "program": "dft", "known_error": "On oxides and halides in our tests, it missed measured formation enthalpies by 0.07 eV per atom and volumes by 1% on average. Its competing phases and elements may have used any of our builds. Put on one zero, their energies agreed within 0.13 meV per atom in nine of ten, but about one magnetic run in fifty ended in another state."}, "notes": ["A learned potential took the relaxation's first steps, and DFT finished it. No distortion of lower symmetry was looked for, except any that an order of spins or orbitals brings, so the crystal may be unstable against one.", "The values with spin–orbit coupling rest on a further run, with no atom moved. All the others leave it out.", "The hull is built from a list of measured and predicted phases of these elements, in the same method. Most of those were relaxed by a learned potential and then loosely by DFT, which in a few left the potential's cell as it was.", "In our tests the cohesive energies of 22 transition metals missed by 0.4 eV per atom on average, and a compound carries its elements' errors in proportion.", "A label such as Cs1 counts that element's sites, in the structure's order.", "The formation energy is relative to bcc Cs, hcp Mg, bcc W and O₂ molecules.", "Our list of phases has no other structure of this formula, so none was compared.", "In a wide-gap oxide of Ti, V, Nb, Ta, Mo or W, the gap in r²SCAN is typically 0 to 15% below the measured edge of absorption, by our tests."], "structure": {"cell": {"a": 10.913}, "sites": [["Cs", "4a", 0.0719, 0.0719, 0.0719], ["Cs", "4a", 0.2925, 0.2925, 0.2925], ["Mg", "4a", 0.5872, 0.5872, 0.5872], ["Mg", "4a", 0.8634, 0.8634, 0.8634], ["W", "12b", 0.0516, 0.7238, 0.1265], ["O", "12b", -0.0006, 0.0708, 0.3547], ["O", "12b", 0.0136, 0.9627, 0.8005], ["O", "12b", 0.0281, 0.8028, 0.2671], ["O", "12b", 0.0794, 0.2078, 0.7311]], "relaxed_in": "r²SCAN", "before_relaxation": {"source": "a measured one from the Crystallography Open Database", "space_group": "P2_13", "cell": {"a": 10.878}, "sites": [["Cs", "4a", 0.072, 0.072, 0.072], ["Cs", "4a", 0.2917, 0.2917, 0.2917], ["Mg", "4a", 0.587, 0.587, 0.587], ["Mg", "4a", 0.8638, 0.8638, 0.8638], ["W", "12b", 0.0516, 0.7243, 0.126], ["O", "12b", 0.001, 0.072, 0.3534], ["O", "12b", 0.0128, 0.9641, 0.8009], ["O", "12b", 0.0283, 0.8033, 0.265], ["O", "12b", 0.0786, 0.2069, 0.7304]]}}, "values": {"formation_energy_eV_per_atom": -2.555, "energy_above_hull_meV_per_atom": 0, "cohesive_energy_eV_per_atom": 5.86, "band_gap_eV": 5.39, "gap_is_direct": false, "least_direct_gap_eV": 5.41, "density_g_per_cm3": 5.41, "volume_Å3_per_atom": 17.1, "magnetic_order": "none", "formation_energy_with_spin_orbit_eV_per_atom": -2.547, "band_gap_with_spin_orbit_eV": 5.37, "least_direct_gap_with_spin_orbit_eV": 5.38, "dimensions_of_bonding": 3, "is_polar": false, "nearest_neighbours_Å": {"W–O": 1.77, "Mg–O": 2.07, "Cs–O": 3.14}, "neighbours": {"Cs1": "12 O (3 at 3.19, 6 at 3.26 and 3 at 3.66 Å) [3 more O at 4.00 Å]", "Cs2": "9 O (3 at 3.14, 3 at 3.50 and 3 at 3.56 Å) [3 more O at 3.74 Å]", "Mg1 and Mg2": "6 O at 2.07 to 2.09 Å [MgO₆ octahedron, angles 85 to 96°]", "W": "4 O (1 at 1.77 and 3 at 1.78 Å) [WO₄ tetrahedron]", "O1 and O4": "1 W at 1.77 to 1.78 Å, 1 Mg at 2.07 to 2.08 Å and 1 Cs at 3.14 to 3.19 Å", "O2": "1 W at 1.78 Å, 1 Mg at 2.08 Å and 2 Cs at 3.26 and 3.50 Å", "O3": "1 W at 1.78 Å, 1 Mg at 2.09 Å and 3 Cs (1 at 3.26, 1 at 3.56 and 1 at 3.66 Å)"}, "shortest_distances_of_other_pairs_Å": {"Mg–W": 3.53, "Cs–W": 3.85, "Cs–Mg": 3.94}, "lowest_mixture_of_other_formulas": [{"formula": "MgWO4", "space_group": "P2/c", "share_of_atoms": 0.632, "formation_energy_eV_per_atom": -2.655, "structure_is_from": "the Materials Project"}, {"formula": "Cs2WO4", "space_group": "Pnma", "share_of_atoms": 0.368, "formation_energy_eV_per_atom": -2.377, "structure_is_from": "the Materials Project"}], "energy_above_that_mixture_meV_per_atom": -2}, "measured": ["Measured at an unlisted temperature: a = 10.878 Å (Han et al., Dalton Transactions, 2015; COD 7034014). The relaxed volume is 1.0% larger. In the measured cell, the relaxed fractional coordinates put every atom within 0.03 Å of its measured place.", "Measured: volume 16.94 Å³/atom (296 K, diffraction)."], "notes_on_the_results": {"notes": ["Through its 6 O, each Mg shares corners with 6 W. Through its 4 O, W shares corners with 4 Mg. That count leaves out Cs.", "The relaxed crystal is itself among the listed phases, one from the Materials Project, and the Materials Project or the COD lists a sample in its space group.", "No moments survive from a start with parallel spins.", "The band gap is indirect, from a point near k = (0.22, 0, 0) to Γ. At their nearest, the two edges' k-points lie 0.13 Å⁻¹ apart. The least direct gap lies at Γ. Here k is in the reciprocal axes of the conventional cell."]}, "run_times": {"relaxation_and_ground_state": ["The learned potential PET-MAD, first guess at the structure, which DFT may not use (76 atoms): 16 s on 4 vCPUs (Intel Xeon).", "r²SCAN single point, 2 runs (76 atoms): 26 s (32 k-points) and 30 s (3×3×3 k-mesh, spin-polarised) on 16 vCPUs (AMD EPYC).", "r²SCAN single point (76 atoms, 2×2×2 k-mesh): 27 s on 4 vCPUs (Intel Xeon 6975P-C).", "r²SCAN relaxation (76 atoms, 3×3×3 k-mesh, 4 steps): 32 s on 16 vCPUs (Intel Xeon).", "r²SCAN single point with band energies (76 atoms, 3×3×3 k-mesh, bands at 19 k-points): 43 s on 16 vCPUs (AMD EPYC).", "r²SCAN single point with band energies (76 atoms, 3×3×3 k-mesh, bands at 9 k-points): 2.3 min on 4 vCPUs (Intel Xeon 6975P-C).", "r²SCAN+SOC single point with band energies (76 atoms, 2×2×2 k-mesh, bands at 8 k-points): 6 s on one H100 GPU.", "Together these used 47 vCPU-minutes and 6 s of an H100."]}}